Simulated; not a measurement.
{"formula": "Ag2Au6Sb", "space_group": "C2/m", "property": "optical response and colour of a metal", "method": {"name": "r²SCAN", "program": "dft", "known_error": "In our tests on 21 metals, its reflectance near 633 nm missed the measured one by 4 percentage points in the median, but by 19 to 28 in copper, TiN and AuAl₂, and in an earlier test by 38 in VN."}, "notes": ["The spectrum is that of independent particles, without local fields or spin–orbit coupling. The free electrons' damping isn't calculated, but taken as 0.1 eV. The transitions between bands are smeared by 0.1 eV, and their lifetimes, which would smooth peaks and dips, are left out.", "A reflectance is a flat surface's at normal incidence, and the colour is that of its mirror reflection in daylight. They and ε are means over polarisations. The film is free-standing and has that mean ε, and the sunlight is AM1.5G. The sphere is far smaller than the wavelength, and a value for a range is a mean over photon energy.", "r²SCAN puts the filled d bands of Ag and Au too high, so any transitions from them begin too low, in a true metal by some tenths of an eV.", "The lowest plasmon is taken as the first energy at which ε₁ rises through zero with an ε₂ under 2, or under 5 if that zero is sharp."], "structure": {"cell": {"a": 7.482, "b": 8.167, "c": 5.598, "beta": 99.83}, "sites": [["Ag", "4i", 0.3383, 0, 0.8373], ["Au", "4g", 0, 0.1707, 0], ["Au", "8j", 0.1657, 0.3329, 0.6698], ["Sb", "2c", 0, 0, 0.5]], "relaxed_in": "r²SCAN", "starting_structure": "a calculated one from the Alexandria database"}, "values": {"unscreened_plasma_energy_of_free_electrons_eV": 5.76, "polarisation_of_plasmon_and_onset": "none, as they are those of the mean ε", "lowest_plasmon_eV": null, "interband_onset_eV": null, "reflectance_percent": {"450 nm": 60, "550 nm": 67, "633 nm": 73, "650 nm": 74}, "permittivity_at_633_nm": {"ε1": -16, "ε2": 16}, "interband_ε2": {"0.5 eV": 108, "0.75 eV": 59, "1 eV": 44, "1.25 eV": 34, "1.5 eV": 27, "2 eV": 14, "3 eV": 8.2, "5 eV": 4.9}, "plasmonic_quality_−ε1/ε2_at_633_nm": 1.0, "colour_CIELAB": {"L*": 86, "a*": 2, "b*": 7, "C*": 7}, "sunlight_absorbed_by_an_opaque_piece_percent": 28, "daylight_through_a_10_nm_film_percent": 29, "width_of_hyperbolic_range_eV": 0.0, "absorption_of_a_small_sphere_in_water_um2_per_um3": {"400 to 700 nm": 20, "700 to 1350 nm": 3.3}, "mean_interband_ε2_from_800_to_2500_nm": 49}, "ground_state": {"method": "r²SCAN", "program": "dft", "energy_above_hull_meV_per_atom": 109, "magnetic_order": "none"}, "notes_on_the_results": {"notes": ["The mean ε₁ first rises through zero at 10.48 eV, but with an ε₂ of 2.1 that is too damped to count as a plasmon. With such a loss a zero counts only if its width is under a fifth of its energy, and this one's width is more than that energy. The mean ε has no plasmon up to 22 eV.", "The mean ε₂ of the transitions between bands is already over 1 at 0.3 eV, the lowest energy that is looked at, so no onset is given.", "At 633 nm, depending on the polarisation, the reflectance runs from 69 to 76%, a contrast of 6 points by the unrounded values.", "The absorption of a small sphere of it in water has no strong, clear peak between 0.5 and 5 eV, but rises to 93 μm² per μm³ by 5 eV. The sphere's plasmon needs ε₁ near −3.5 and a small ε₂.", "From 7.45 eV to 8 eV, the highest that is looked at, ε₁ is negative for one polarisation and positive for another, and that is the widest of several such stretches. But to count as hyperbolic it has to be larger in size than ε₂ in both, and no such range is 0.05 eV wide. Within that stretch it comes nearest at 7.88 eV, where ε is −0.23 + 3.6i at 45° from a and 0.08 + 3.7i along b."]}, "run_times": {"this_property": ["r²SCAN single point with independent-particle optics (9 atoms, 336 k-points, 168-point k-mesh for the optics, 135 bands, k·p interpolation between the k-points): 1.9 min on 4 vCPUs (AMD EPYC)."]}}